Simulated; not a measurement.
{"formula": "NiRu3P2", "space_group": "Pmc2_1", "property": "band gap", "method": {"name": "HSE06, without phonons or spin–orbit coupling", "program": "dft", "known_error": "In our tests HSE06 closed several narrow gaps, of up to 0.3 eV, and an optical one of 0.75 eV. A zero can also be false where the real crystal has a lower symmetry."}, "structure": {"cell": {"a": 3.855, "b": 6.984, "c": 5.616}, "sites": [["Ni", "2a", 0, 0.0733, 0], ["Ru", "2a", 0, 0.3177, 0.3887], ["Ru", "2b", 0.5, 0.1647, 0.6854], ["Ru", "2b", 0.5, 0.4301, 0.0549], ["P", "2a", 0, 0.3561, 0.7964], ["P", "2b", 0.5, 0.147, 0.2771]], "relaxed_in": "r²SCAN", "starting_structure": "a calculated one, made by putting other elements into a structure from the Materials Project or the Crystallography Open Database and relaxing it with the learned potential PET-OMat"}, "values": {"band_gap_eV": 0.0}, "ground_state": {"method": "r²SCAN", "program": "dft", "energy_above_hull_meV_per_atom": 112, "band_gap_eV": 0.0, "magnetic_order": "none"}, "run_times": {"this_property": ["HSE06 single point with band energies (12 atoms, 108 k-points, bands at 16 k-points): 75 s on 16 vCPUs (Intel Xeon Platinum 8375C)."]}}